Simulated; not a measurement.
{"formula": "C26H42Si2", "space_group": "P-1", "property": "spin–orbit splittings at the band edges", "method": {"name": "r²SCAN with spin–orbit coupling", "program": "dft", "known_error": "In our tests on 11 semiconductors with no atom heavier than tellurium, r²SCAN's split-off energies were typically 5% under the measured ones (in Carrier and Wei, arXiv:cond-mat/0403409), while its gaps are usually too narrow, and its spin splittings have had only one test against measurement (Sakano et al., arXiv:1205.3005)."}, "notes": ["The bands, and so the gap, were made self-consistent with spin–orbit coupling, with no atom moved.", "The crystal has an inversion, which with time reversal keeps every level twofold, so no band's spins are split.", "Coordinates of k are in the reciprocal axes of the conventional cell.", "The remaining notes are on the crystal's structure and ground state.", "In a crystal of molecules, the gap in r²SCAN+rVV10 was typically 35 to 45% narrower than by G₀W₀ in our tests."], "values": {"r²SCAN_gap_without_the_coupling_eV": 2.61, "r²SCAN_gap_with_the_coupling_eV": 2.61, "valence_top_at": "zone-boundary point k = (0.5, 0, 0)", "conduction_bottom_at": "zone-boundary point k = (0.5, 0, 0)", "valence_spin_splitting_meV": 0, "valence_spin_splitting_coefficient_α_eV_Å": 0, "conduction_spin_splitting_meV": 0, "conduction_spin_splitting_coefficient_α_eV_Å": 0}, "structure": {"cell": {"a": 7.101, "b": 8.608, "c": 11.03, "alpha": 104.39, "beta": 100.37, "gamma": 98.17}, "sites": [["Si", "2i", 0.1344, 0.1353, 0.2911], ["C", "2i", 0.0535, 0.7524, 0.5023], ["C", "2i", 0.057, 0.0497, 0.7825], ["C", "2i", 0.0757, 0.2838, 0.196], ["C", "2i", 0.126, 0.672, 0.8057], ["C", "2i", 0.1364, 0.1996, 0.4682], ["C", "2i", 0.1784, 0.1752, 0.8398], ["C", "2i", 0.2352, 0.4382, 0.2352], ["C", "2i", 0.3133, 0.3327, 0.5468], ["C", "2i", 0.3122, 0.3097, 0.9045], ["C", "2i", 0.3703, 0.0698, 0.2657], ["C", "2i", 0.3796, 0.0291, 0.1242], ["C", "2i", 0.4021, 0.9244, 0.318], ["C", "2i", 0.435, 0.4329, 0.9663], ["H", "2i", 0.0543, 0.7391, 0.4011], ["H", "2i", 0.0697, 0.6355, 0.5209], ["H", "2i", 0.0758, 0.2152, 0.0975], ["H", "2i", 0.131, 0.5916, 0.7131], ["H", "2i", 0.1512, 0.0885, 0.4982], ["H", "2i", 0.1604, 0.6065, 0.8775], ["H", "2i", 0.1826, 0.8431, 0.5606], ["H", "2i", 0.2068, 0.5132, 0.1696], ["H", "2i", 0.2418, 0.7799, 0.8288], ["H", "2i", 0.2393, 0.5135, 0.3316], ["H", "2i", 0.2557, 0.9335, 0.0647], ["H", "2i", 0.3079, 0.4482, 0.5229], ["H", "2i", 0.2966, 0.8142, 0.2596], ["H", "2i", 0.3178, 0.3565, 0.6496], ["H", "2i", 0.379, 0.1352, 0.0868], ["H", "2i", 0.3807, 0.4109, 0.2339], ["H", "2i", 0.3858, 0.944, 0.4169], ["H", "2i", 0.4513, 0.2982, 0.5315], ["H", "2i", 0.4879, 0.175, 0.3198], ["H", "2i", 0.452, 0.1011, 0.6853], ["H", "2i", 0.5124, 0.9834, 0.1108]], "relaxed_in": "r²SCAN+rVV10", "starting_structure": "a measured one from the Crystallography Open Database"}, "ground_state": {"method": "r²SCAN+rVV10", "program": "dft", "energy_above_hull_meV_per_atom": 172, "magnetic_order": "none"}, "notes_on_the_results": {"notes": ["Without the coupling, neither edge is a threefold level that lies clear of the other bands, so no split-off energy is given.", "The remaining notes are on the crystal's structure and ground state.", "Its volume ends 7% smaller than in the measured structure from which it began. The calculation leaves out thermal and zero-point expansion."]}, "run_times": {"this_property": ["r²SCAN single point, 2 runs (70 atoms): 5 s (18 k-points) and 15 s (72 k-points) on 16 vCPUs (AMD EPYC).", "r²SCAN single point with band energies, 3 runs (70 atoms, 18 k-points): from 8 s (bands at 30 k-points) to 14 s (bands at 81 k-points) on 16 vCPUs (AMD EPYC), summing to 31 s.", "r²SCAN+SOC single point with band energies (70 atoms, 18 k-points, with a search for the band edges over many further k-points): 17 s on 16 vCPUs (AMD EPYC).", "Together these used 18 vCPU-minutes."]}}